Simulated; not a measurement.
{"formula": "Ti2CuGa3", "space_group": "Fmmm", "property": "Bader charges", "method": {"name": "r²SCAN, with Bader's analysis of the density", "program": "our DFT code", "known_error": "In our tests on over 100 crystals, our DFT code's and VASP's mean charges of an element differed by 0.01 e in the median, and by about 0.3 e at most, in perchlorates, where our DFT code's match a calculation with all the electrons."}, "notes": ["A Bader charge is not an oxidation state: in a salt it's usually smaller, and in an alloy it also counts how the atoms share the space.", "Our own script averages the atoms' charges, and gives any maximum of the density on a bond between two like atoms of a non-metal or metalloid to those atoms.", "Electrons between the atoms, as in an electride, count as an atom's unless the density has a maximum there."], "values": {"mean_charges_e": {"Ti": 1.19, "Cu": -0.64, "Ga": -0.58}, "mean_basin_volumes_Å3": {"Ti": 11.4, "Cu": 15.0, "Ga": 17.1}}, "structure": {"cell": {"a": 5.878, "b": 8.357, "c": 14.503}, "sites": [["Ti", "8f", 0.25, 0.25, 0.25], ["Ti", "8g", 0.247, 0, 0], ["Cu", "8i", 0, 0, 0.3335], ["Ga", "8i", 0, 0, 0.1705], ["Ga", "16m", 0, 0.2442, 0.4148]], "relaxed_in": "r²SCAN", "starting_structure": "a calculated one from the Alexandria database"}, "ground_state": {"method": "r²SCAN", "program": "our DFT code", "energy_above_hull_meV_per_atom": 29, "magnetic_order": "none"}, "run_times": {"this_property": ["Our DFT code, r²SCAN single point with Bader charges (12 atoms, 504 k-points): 31 s on 4 vCPUs (AMD EPYC)."]}}